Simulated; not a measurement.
{"formula": "Zr7Ta", "space_group": "Fm-3m", "property": "optical response and colour of a metal", "method": {"name": "r²SCAN", "program": "dft", "known_error": "In our tests on 21 metals, its reflectance near 633 nm missed the measured one by 4 percentage points in the median, but by 19 to 28 in copper, TiN and AuAl₂, and in an earlier test by 38 in VN."}, "notes": ["The spectrum is that of independent particles, without local fields or spin–orbit coupling. The free electrons' damping isn't calculated, but taken as 0.1 eV. The transitions between bands are smeared by 0.1 eV, and their lifetimes, which would smooth peaks and dips, are left out.", "A reflectance is a flat surface's at normal incidence, and the colour is that of its mirror reflection in daylight. They and ε are means over polarisations. The film is free-standing and has that mean ε, and the sunlight is AM1.5G. The sphere is far smaller than the wavelength, and a value for a range is a mean over photon energy.", "The lowest plasmon is taken as the first energy at which ε₁ rises through zero with an ε₂ under 2, or under 5 if that zero is sharp. The strongest peak of energy loss can lie far higher. Over 8 eV ε₁ often grazes zero, so the plasmon can be many eV wide, and another zero could have counted. Its energy hasn't been tested against measurement."], "structure": {"cell": {"a": 8.965}, "sites": [["Zr", "4a", 0, 0, 0], ["Zr", "24d", 0, 0.25, 0.25], ["Ta", "4b", 0.5, 0.5, 0.5]], "relaxed_in": "r²SCAN", "starting_structure": "a calculated one from the Alexandria database"}, "values": {"unscreened_plasma_energy_of_free_electrons_eV": 6.36, "lowest_plasmon_eV": 8.24, "interband_onset_eV": null, "reflectance_percent": {"450 nm": 53, "550 nm": 54, "633 nm": 60, "650 nm": 61}, "permittivity_at_633_nm": {"ε1": -6.5, "ε2": 18}, "interband_ε2": {"0.5 eV": 24, "0.75 eV": 33, "1 eV": 26, "1.25 eV": 26, "1.5 eV": 28, "2 eV": 17, "3 eV": 16, "5 eV": 7.9}, "plasmonic_quality_−ε1/ε2_at_633_nm": 0.36, "colour_CIELAB": {"L*": 79, "a*": 3, "b*": 3, "C*": 4}, "sunlight_absorbed_by_an_opaque_piece_percent": 36, "daylight_through_a_10_nm_film_percent": 25, "absorption_of_a_small_sphere_in_water_um2_per_um3": {"400 to 700 nm": 15, "700 to 1350 nm": 4.7}, "mean_interband_ε2_from_800_to_2500_nm": 28}, "ground_state": {"method": "r²SCAN", "program": "dft", "energy_above_hull_meV_per_atom": 137, "magnetic_order": "none"}, "notes_on_the_results": {"notes": ["With the transitions between bands, the lowest plasmon lies at 8.24 eV, where the mean ε₁ rises through zero and ε₂, with the free electrons' part, is 1.6.", "The mean ε₂ of the transitions between bands is already over 1 at 0.3 eV, the lowest energy that is looked at, so no onset is given. A clear window, in which it stays under 1 just above the plasmon, is looked for only where the plasmon lies under 5 eV.", "The absorption of a small sphere of it in water has no strong, clear peak between 0.5 and 5 eV, but rises to 56 μm² per μm³ by 5 eV. The sphere's plasmon needs ε₁ near −3.5 and a small ε₂."]}, "run_times": {"this_property": ["r²SCAN single point with independent-particle optics (8 atoms, 7×7×7 k-mesh, 145 bands, k·p interpolation between the k-points): 80 s on 4 vCPUs (Intel Xeon)."]}}